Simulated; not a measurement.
{"formula": "PtS2", "space_group": "P-3m1", "property": "point defect", "of": {"defect": "interstitial Li"}, "method": {"name": "DD-RSH-CAM supercell at one k-point, with the atoms held where r²SCAN+rVV10 left them after a search in PBEsol, and corrected for its size", "program": "VASP 6.6.1, with our DFT code for the band gap and the permittivities, and pydefect 0.10.1 for the correction"}, "notes": ["Charges from +1 to −1 were calculated, in a supercell of 54 atoms whose images lie 10.7 Å apart. There, at one mean-value k-point, away from Γ, VASP relaxed eight defect structures with PBEsol, and then, with r²SCAN+rVV10, the best at each charge that the defect held. A relaxation stops, often at its first step in the second functional, once it is predicted to gain under 4 meV more in the first or 8 meV in the second, and that gain is counted. One that runs out of steps may have up to 50 meV left. The size correction (after Kumagai and Oba) uses a static permittivity of 9.8 to 19.3 by axis.", "This method can miss carriers that trap themselves on low-spin Co in its oxides, so it may miss one on Pt here, and a shallow level may in truth be deep.", "Only the nearest neighbours are listed, so longer bonds may be left out.", "A shallow level's depth isn't the hybrid's own, since the model takes its mass and permittivity from the study in r²SCAN."], "caution": "The crystal's structure or ground state is in some doubt; see the notes after the results.", "structure": {"cell": {"a": 3.552, "c": 5.128}, "sites": [["Pt", "1a", 0, 0, 0], ["S", "2d", "1/3", "2/3", 0.2391]], "relaxed_in": "r²SCAN+rVV10", "starting_structure": "a calculated one from the Open Quantum Materials Database"}, "values": {"host_band_gap_eV": 1.07, "stable_charges": [1, 0], "transition_levels": [{"charges": "+1/0", "above_valence_band_eV": 1.05, "below_conduction_band_eV": 0.02, "kind": "shallow donor"}]}, "ground_state": {"method": "r²SCAN+rVV10", "program": "our DFT code", "energy_above_hull_meV_per_atom": 0, "magnetic_order": "none"}, "notes_on_the_results": {"notes": ["VASP then ran DD-RSH-CAM on two of the defect's structures and on the perfect cell, with the atoms held. Those are the states that were stable in r²SCAN or might become so, and the hybrid hasn't tested any other charge. The valence-band top is the perfect cell's highest level, moved by r²SCAN's step from its k-point to the true top, and the gap of 1.1 eV is DD-RSH-CAM's by our DFT code. These values leave out spin–orbit coupling, which widens the ground state's gap by 0.05 eV. DD-RSH-CAM's share of exact exchange falls from 100% at short range to 7% at long range, which is the inverse of the crystal's electronic permittivity, and is half way between at 0.4 Å. Where a band edge is made of d levels whose shell isn't full, DD-RSH-CAM's gap can be far too wide: by 1 to 3 eV in the monoxides from MnO to NiO (Liu et al., 2020, J. Phys.: Condens. Matter 32, 015502). In our tests it is 0.7 eV too wide in TiO₂, whose shell is empty, and in LiCoO₂, whose cobalt has no moment, it is 6.5 eV where HSE06 gives 4.2.", "As the Fermi level rises through the gap, the defect's charge goes from +1 to 0. (+1/0) is shallow: no deeper state of its electron was found, and a hydrogen-like model with a calculated band mass of 0.33 free-electron masses binds it by roughly 0.019 eV. No negative state was found to be stable in the gap.", "Counting from the valence-band top, the study from r²SCAN+rVV10's energies, in HSE06's gap of 1.2 eV, has (+1/0) shallow, about 0.019 eV from the conduction-band bottom by a hydrogen-like model.", "At a charge of +1, it has 6 S at 2.50 Å and 2 Pt at 2.67 Å.", "The remaining notes are on the crystal's structure and ground state.", "The crystal's relaxation began in space group C2/m with 3 atoms in the primitive cell, and ended within 0.03 Å of the higher symmetry of space group P-3m1.", "At its size, the gap in r²SCAN+rVV10 is typically 20 to 40% too narrow, by our tests, and can be under half the real one."], "on_the_method": {"known_error": "This sort of defect wasn't checked systematically, but donors' levels deeper than 0.1 eV were 0.4 eV from measured ones on average, and anion vacancies' 0.2 eV."}}, "run_times": {"this_property": ["Our DFT code, r²SCAN DFPT permittivity and Born charges with their ground state (3 atoms, 450 k-points, 1,323-point k-mesh for the density and further k-points of its own for the field's response): 23 s on 4 vCPUs (AMD EPYC).", "Our DFT code, RPA@r²SCAN dielectric matrix at one q-point with its ground state (3 atoms, 9 k-points, 503 empty bands, 150 eV screening cutoff): 5 s on 4 vCPUs (Intel Xeon).", "Our DFT code, DD-RSH-CAM single point, 2 runs (3 atoms, 288 k-points): 7 to 19 s each on 16 vCPUs.", "Our DFT code, DD-RSH-CAM's screened stand-in single point with band energies (3 atoms, 288 k-points, bands at 3 k-points): 14 s on 16 vCPUs (AMD EPYC).", "Our DFT code, r²SCAN single point, 2 runs (3 atoms): 4 s (240 k-points) and 8 s (864 k-points) on 4 vCPUs.", "Our DFT code, r²SCAN single point with band energies, 3 runs (3 atoms, 450 k-points): from 4 s (bands at 47 k-points) to 7 s (bands at 232 k-points) on 4 vCPUs, summing to 15 s.", "Our DFT code, HSE06 single point with band energies (3 atoms, 288 k-points, bands at 3 k-points): 12 s on 16 vCPUs (AMD EPYC).", "Our DFT code, HSE06 single point (3 atoms, 288 k-points): 9 s on 16 vCPUs (Intel Xeon).", "Our DFT code, r²SCAN single point with band energies (3 atoms, 384 k-points, bands at 4 k-points): 4 s on 4 vCPUs (Intel Xeon).", "Our DFT code, r²SCAN DFPT Γ-point phonons, permittivity and Born charges with their ground state (3 atoms, 450 k-points, 1,323-point k-mesh for the density and further k-points of its own for the field's response): 48 s on 4 vCPUs (Intel Xeon).", "pydefect, finite-size charge corrections, 9 runs: 2 to 3 s each on 4 vCPUs, summing to 19 s.", "Its runs, timed or not, include those on the perfect crystal, and the semilocal search for the defect's structures."]}}